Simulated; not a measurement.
{"formula": "KLi2SnF8", "space_group": "P-1", "property": "Mössbauer parameters", "of": {"nucleus": "119Sn"}, "method": {"name": "r²SCAN", "program": "dft", "known_error": "In our tests its isomer shifts missed 27 measured ones by 0.12 mm/s on average, and its splittings were typically a quarter off, and too large for tin(II)."}, "notes": ["The parameters are for atoms at rest. Velocities are for the γ ray of 23.87 keV. The splitting has the sign of eQVzz, for the excited level's tabulated quadrupole moment Q of −132 mb (Stone, IAEA, INDC(NDS)-0833, 2021).", "The hyperfine field rests on the calculated magnetic order, leaves out its orbital and dipolar parts, and isn't given as a value. At Sb in Pd₂MnSb it was 15% too large (Phys. Rev. C 13, OSTI 7362589).", "The isomer shift is against CaSnO₃ or SnO₂, from the density at the nucleus by a straight line that is fitted to the measured shifts of 27 sites. How well it ranks similar crystals hasn't been tested.", "Spin–orbit coupling is left out, which can move the gradients at and beside Sn. In our tests it moved some heavy elements' by next to nothing, and Bi's in Bi₂Se₃ by over half.", "The gradients are those of the magnetic state, whose order, uneven filling of the orbitals or slight distortion can give a site a gradient or an asymmetry that the structure's symmetry forbids.", "The remaining notes are on the crystal's structure and ground state.", "Where the moments lie on non-metals, the gap in r²SCAN can be far narrower than a hybrid functional's.", "r²SCAN can choose the wrong magnetic order, or give one to a crystal that really has none."], "caution": "The crystal's structure or ground state is in some doubt; see the notes after the results.", "values": {"sites": {"Sn": {"isomer_shift_mm_per_s": -0.3, "quadrupole_splitting_mm_per_s": 0.29, "Vzz_1e21_V_per_m2": -3.27, "asymmetry": 0.59, "Vzz_axis": "at 36° to its shortest bond (to F)", "contact_hyperfine_field_T": null}}}, "structure": {"cell": {"a": 4.688, "b": 4.688, "c": 7.558, "alpha": 92.34, "beta": 92.19, "gamma": 91.71}, "sites": [["K", "1a", 0, 0, 0], ["Li", "2i", 0.4765, 0.5065, 0.304], ["Sn", "1b", 0, 0, 0.5], ["F", "2i", 0.2169, 0.177, 0.3137], ["F", "2i", 0.2227, 0.2022, 0.6963], ["F", "2i", 0.2777, 0.6891, 0.5035], ["F", "2i", 0.33, 0.5513, 0.0625]], "relaxed_in": "r²SCAN", "starting_structure": "a calculated one from the Alexandria database"}, "ground_state": {"method": "r²SCAN", "program": "dft", "energy_above_hull_meV_per_atom": 50, "magnetic_order": "ferromagnetic", "kind_of_order_is_decided_in_this_method": false}, "notes_on_the_results": {"notes": ["At Sn the calculation gives a contact hyperfine field of −0.4 T, counted as positive along the crystal's net spin moment.", "By Löwdin's projections, Sn's valence shell holds 0.70 s and 1.22 p electrons, of which the p orbital along the axis of Vzz holds 0.41 electrons, and the two across it 0.40 each on average. These counts move charge from anions to cations, so they compare only between sites with like neighbours, and to about 0.03 electron. In our tests an imbalance of under 0.2 electron followed the gradient poorly. In a few test crystals an s electron was worth about +3.6 mm/s of shift, and a p electron −0.4.", "The remaining notes are on the crystal's structure and ground state.", "The magnetic order is undecided, since the lowest states are too close to rank with confidence.", "The gap depends on the order: in r²SCAN and on the same k-points, another state, with opposed spins and no net moment, has a gap that is 0.05 eV wider."]}, "run_times": {"this_property": ["r²SCAN single point with electric field gradients (12 atoms, 224 k-points, spin-polarised): 22 s on 16 vCPUs (Intel Xeon).", "r²SCAN single point (12 atoms, 224 k-points, spin-polarised): 39 s on 16 vCPUs (AMD EPYC).", "Together these used 16 vCPU-minutes."]}}